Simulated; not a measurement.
{"formula": "Na2HgCl4", "space_group": "Cmmm", "property": "spin–orbit splittings at the band edges", "method": {"name": "r²SCAN with spin–orbit coupling", "program": "dft", "known_error": "In our tests on 11 semiconductors with no atom heavier than tellurium, r²SCAN's split-off energies were typically 5% under the measured ones (in Carrier and Wei, arXiv:cond-mat/0403409), while its gaps are usually too narrow, and its spin splittings have had only one test against measurement (Sakano et al., arXiv:1205.3005)."}, "notes": ["The bands, and so the gap, were made self-consistent with spin–orbit coupling, with no atom moved.", "The crystal has an inversion, which with time reversal keeps every level twofold, so no band's spins are split.", "The remaining notes are on the crystal's structure and ground state.", "The gap of a halide in r²SCAN+rVV10 is typically 25 to 35% too narrow, by our tests."], "structure": {"cell": {"a": 7.827, "b": 11.12, "c": 3.923}, "sites": [["Na", "4e", 0.25, 0.25, 0], ["Hg", "2c", 0.5, 0, 0.5], ["Cl", "4g", 0.2629, 0, 0], ["Cl", "4j", 0, 0.2596, 0.5]], "relaxed_in": "r²SCAN+rVV10", "starting_structure": "a calculated one, made by putting other elements into a structure from the Materials Project or the Crystallography Open Database and relaxing it with the learned potential PET-OMat"}, "values": {"r²SCAN_gap_without_the_coupling_eV": 2.93, "r²SCAN_gap_with_the_coupling_eV": 2.9, "valence_top_at": "Γ", "conduction_bottom_at": "Γ", "valence_spin_splitting_meV": 0, "valence_spin_splitting_coefficient_α_eV_Å": 0, "conduction_spin_splitting_meV": 0, "conduction_spin_splitting_coefficient_α_eV_Å": 0}, "ground_state": {"method": "r²SCAN+rVV10", "program": "dft", "energy_above_hull_meV_per_atom": 12, "magnetic_order": "none"}, "notes_on_the_results": {"notes": ["Without the coupling, neither edge is a threefold level that lies clear of the other bands, so no split-off energy is given."]}, "run_times": {"this_property": ["r²SCAN single point, 2 runs (7 atoms): 7 s (54 k-points) and 23 s (240 k-points) on 4 vCPUs (Intel Xeon).", "r²SCAN single point with band energies, 2 runs (7 atoms, 54 k-points): 19 s (bands at 26 k-points) and 28 s (bands at 81 k-points) on 4 vCPUs (Intel Xeon).", "r²SCAN+SOC single point with band energies (7 atoms, 54 k-points, with a search for the band edges over many further k-points): 16 s on 16 vCPUs (Intel Xeon).", "Together these used 9.4 vCPU-minutes."]}}